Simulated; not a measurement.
{"formula": "Ba2ZrSe2S2", "space_group": "I4/mmm", "property": "phonon spectrum", "method": {"name": "harmonic phonons by finite displacements in r²SCAN+rVV10", "program": "The DFT code for the forces and phonopy 4.13 for the interpolation, with our own scripts for the force constants and sums", "known_error": "In our tests of r²SCAN on insulators without moments, the highest optical frequency at Γ, without any longitudinal shift, was typically 1.3% from the measured one (91 crystals) and the entropy at 298 K 1.2% (62), with nine in ten within about 6 and 4%, but one soft polar mode was 30% too low."}, "notes": ["The force constants are from frozen waves at 9 distinct wavevectors, on a superlattice that is at least 14 Å across.", "The LO–TO splitting is from Born charges and ε∞ found by perturbation theory with r²SCAN.", "The optical frequencies at Γ are without the shift of the longitudinal modes.", "The sums over the modes are given whether or not the crystal survives to each temperature, and leave out anharmonicity and thermal expansion.", "An instability between the calculated wavevectors could be missed, as could a weak one to a uniform strain.", "The Debye temperature is that of a Debye spectrum with the same mean frequency, and can lie far from the usual one, which rests on the sound waves.", "The dispersion's lines are in the reciprocal axes of the conventional cell, and run from Γ up to the wave that doubles the primitive cell. A point with * is interpolated, which is least sure for the lowest branches, and can make a real mode imaginary. At ζ = 0 the longitudinal modes have their shift for that direction.", "Wavevectors q are in the reciprocal axes of the conventional cell."], "caution": "The crystal's structure or ground state is in some doubt; see the notes after the results.", "structure": {"cell": {"a": 4.973, "c": 16.377}, "sites": [["Ba", "4e", 0, 0, 0.3614], ["Zr", "2a", 0, 0, 0], ["Se", "4e", 0, 0, 0.1654], ["S", "4c", 0, 0.5, 0]], "relaxed_in": "r²SCAN+rVV10", "starting_structure": "a calculated one, made by putting other elements into a structure from the Materials Project or the Crystallography Open Database and relaxing it with the learned potential PET-OMat"}, "values": {"has_imaginary_modes": false, "highest_frequency_cm-1": 453, "optical_frequencies_at_gamma_cm-1": [60, 60, 67, 67, 81, 81, 89, 89, 106, 111, 114, 114, 142, 160, 189, 197, 352, 352], "highest_longitudinal_frequency_at_gamma_cm-1": 425, "frequencies_at_zone_boundary_cm-1": {"q = (0, 0, 1)": [28, 28, 55, 55, 73, 73, 80, 82, 82, 84, 84, 84, 91, 114, 114, 141, 195, 208, 236, 352, 352], "q = (1/2, 1/2, 0)": [37, 46, 58, 65, 66, 68, 70, 76, 78, 88, 89, 119, 166, 170, 171, 181, 221, 246, 246, 338, 453], "q = (1/2, 0, 1/2)": [49, 58, 59, 60, 65, 76, 77, 82, 88, 90, 97, 111, 156, 165, 165, 172, 178, 194, 250, 349, 429]}, "dispersion_cm-1": {"(ζ, 0, 0)": {"ζ = 0": [0, 0, 0, 60, 60, 67, 74, 81, 88, 89, 89, 106, 111, 114, 142, 160, 183, 189, 197, 352, 425], "ζ = 1/4*": [33, 36, 61, 61, 62, 69, 75, 84, 87, 89, 101, 113, 141, 143, 152, 165, 183, 194, 206, 354, 433], "ζ = 1/2": [48, 58, 60, 60, 65, 72, 79, 82, 88, 89, 102, 109, 157, 163, 165, 175, 175, 194, 250, 349, 429], "ζ = 3/4*": [48, 48, 58, 65, 68, 71, 78, 83, 84, 89, 90, 100, 138, 141, 152, 164, 189, 204, 213, 354, 412], "ζ = 1": [28, 28, 55, 55, 73, 73, 80, 82, 82, 84, 84, 84, 91, 114, 114, 141, 195, 208, 236, 352, 352]}, "(ζ, ζ, 0)": {"ζ = 0": [0, 0, 0, 60, 60, 67, 74, 81, 88, 89, 89, 106, 111, 114, 142, 160, 183, 189, 197, 352, 425], "ζ = 1/8*": [23, 32, 46, 60, 62, 69, 81, 82, 86, 101, 107, 114, 120, 122, 149, 162, 185, 192, 195, 354, 432], "ζ = 1/4*": [40, 52, 63, 64, 66, 72, 72, 78, 87, 102, 102, 119, 159, 163, 174, 174, 178, 191, 213, 354, 445], "ζ = 3/8*": [49, 59, 61, 63, 69, 70, 71, 74, 79, 88, 95, 120, 166, 168, 170, 186, 211, 225, 235, 345, 452], "ζ = 1/2": [37, 46, 58, 65, 66, 68, 70, 76, 78, 88, 89, 119, 166, 170, 171, 181, 221, 246, 246, 338, 453]}, "(0, 0, ζ)": {"ζ = 0": [0, 0, 0, 60, 60, 67, 67, 81, 81, 89, 89, 106, 114, 114, 118, 142, 189, 196, 247, 352, 352], "ζ = 1/4*": [10, 10, 24, 60, 60, 68, 68, 81, 81, 89, 89, 101, 114, 114, 118, 142, 191, 196, 246, 352, 352], "ζ = 1/2": [19, 19, 47, 58, 58, 70, 70, 81, 81, 87, 87, 91, 114, 114, 114, 142, 194, 200, 242, 352, 352], "ζ = 3/4*": [26, 26, 56, 56, 68, 72, 72, 82, 82, 83, 85, 85, 104, 114, 114, 141, 195, 205, 238, 352, 352], "ζ = 1": [28, 28, 55, 55, 73, 73, 80, 82, 82, 84, 84, 84, 91, 114, 114, 141, 195, 208, 236, 352, 352]}}, "density_of_states": {"bin_width_cm-1": 25, "percent_of_modes": [0, 5, 25, 19, 9, 3, 12, 10, 4, 3, 0, 0, 0, 2, 3, 0, 1, 3, 1]}, "mean_frequency_cm-1": 140, "mean_frequency_by_element_cm-1": {"Ba": 74, "Zr": 167, "Se": 109, "S": 224}, "debye_temperature_of_the_mean_frequency_K": 269, "widest_gap_cm-1": 88, "branch_groups": [{"branches": 19, "range_cm-1": [0, 250], "kinetic_energy_percent": {"Ba": 32, "Se": 31, "S": 22, "Zr": 15}}, {"branches": 2, "range_cm-1": [338, 453], "kinetic_energy_percent": {"S": 93}}], "zero_point_energy_meV_per_atom": 26.1, "vibrational_free_energy_meV_per_atom": {"50 K": 25, "100 K": 19, "200 K": -7, "298 K": -44, "600 K": -200, "1000 K": -466}, "vibrational_entropy_J_per_K_mol_atoms": {"50 K": 6.8, "100 K": 17.0, "200 K": 31.2, "298 K": 40.4, "600 K": 57.4, "1000 K": 70.0}, "isochoric_heat_capacity_J_per_K_mol_atoms": {"50 K": 11.2, "100 K": 18.1, "200 K": 22.4, "298 K": 23.7, "600 K": 24.6, "1000 K": 24.8}, "isochoric_specific_heat_at_298_K_J_per_g_K": 0.282, "mean_on_site_force_constant_N_per_m": {"Ba": 51, "Zr": 181, "Se": 68, "S": 123}, "rms_displacement_along_one_axis_at_298_K_Å": {"Ba": 0.114, "Zr": 0.088, "Se": 0.12, "S": 0.116}, "rms_displacement_along_one_axis_at_0_K_Å": {"Ba": 0.043, "Zr": 0.038, "Se": 0.049, "S": 0.057}, "rms_displacement_by_axis_at_298_K_Å": {"Ba": {"c": 0.098, "perpendicular to c": 0.121}, "Zr": {"c": 0.106, "perpendicular to c": 0.076}, "Se": {"c": 0.085, "perpendicular to c": 0.134}, "S": {"c": 0.131, "perpendicular to c": 0.108}}}, "ground_state": {"method": "r²SCAN+rVV10", "program": "dft", "energy_above_hull_meV_per_atom": 0, "magnetic_order": "none"}, "notes_on_the_results": {"notes": ["The zone's boundary is listed only where a wave doubles the cell. The softest mode there has 50% of its kinetic energy on Ba, 20% on Zr, 17% on Se and 13% on S, and moves the atoms mostly perpendicular to c.", "The remaining notes are on the crystal's structure and ground state.", "At its size, the gap in r²SCAN+rVV10 is typically 20 to 40% too narrow, by our tests, and can be under half the real one."]}, "run_times": {"this_property": ["r²SCAN+rVV10 single point (7 atoms, 288 k-points): 23 s on 4 vCPUs (AMD EPYC).", "r²SCAN+rVV10 single point, 12 runs: from 16 s (7 atoms, 288 k-points) to 32 s (14 atoms, 144 k-points) on 16 vCPUs (AMD EPYC), summing to 4.3 min.", "r²SCAN+rVV10 single point, 36 runs: from 21 s (14 atoms, 144 k-points) to 3.2 min (56 atoms, 36 k-points) on 16 vCPUs, summing to 49 min.", "r²SCAN DFPT permittivity and Born charges with their ground state (7 atoms, 243 k-points, further k-points of its own for the field's response): 50 s on 16 vCPUs (AMD EPYC).", "phonopy, phonon spectrum and thermal properties from given force constants (7 atoms): 2 s on 4 vCPUs (Intel Xeon).", "phonopy, phonon density of states from given force constants (7 atoms): 2 s on 4 vCPUs (Intel Xeon).", "phonopy, phonon dispersion from given force constants (7 atoms): 1 s on 4 vCPUs (Intel Xeon).", "Together these used 15 vCPU-hours."]}}